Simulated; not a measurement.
{"formula": "ScHfNb2C4", "space_group": "R3m", "property": "electric field gradients and quadrupole couplings", "method": {"name": "r²SCAN", "program": "dft", "known_error": "In our tests on 74 crystals, 83 quadrupole couplings of various elements lay typically 10% from the measured ones, and within 25% four times in five, though small ones can be far off."}, "notes": ["The gradients are for atoms at rest. Vzz is the tensor's principal value of largest size. A coupling is the size of eQVzz/h, for the isotope's tabulated quadrupole moment Q (Stone, IAEA, INDC(NDS)-0833, 2021). A site's number counts its element's sites in the structure's order.", "Spin–orbit coupling is left out, which can move the gradients at and beside Hf. In our tests it moved some heavy elements' by next to nothing, and Bi's in Bi₂Se₃ by over half."], "values": {"sites": {"Sc": {"Vzz_1e21_V_per_m2": 0.31, "asymmetry": 0.0, "isotope": "45Sc", "quadrupole_coupling_size_MHz": 1.63, "highest_NQR_line_MHz": 0.349}, "Hf": {"Vzz_1e21_V_per_m2": 5.02, "asymmetry": 0.0, "isotope": "177Hf", "quadrupole_coupling_size_MHz": 409, "highest_NQR_line_MHz": 87.6}, "Nb1": {"Vzz_1e21_V_per_m2": -1.98, "asymmetry": 0.0, "Vzz_axis": "along c", "isotope": "93Nb", "quadrupole_coupling_size_MHz": 15.3, "highest_NQR_line_MHz": 2.55}, "Nb2": {"Vzz_1e21_V_per_m2": -1.73, "asymmetry": 0.0, "Vzz_axis": "along c", "isotope": "93Nb", "quadrupole_coupling_size_MHz": 13.4, "highest_NQR_line_MHz": 2.23}, "C1": {"Vzz_1e21_V_per_m2": -0.44, "asymmetry": 0.0}, "C2": {"Vzz_1e21_V_per_m2": 0.06, "asymmetry": 0.0}, "C3": {"Vzz_1e21_V_per_m2": 0.55, "asymmetry": 0.0}, "C4": {"Vzz_1e21_V_per_m2": -0.31, "asymmetry": 0.0}}}, "structure": {"cell": {"a": 3.22, "c": 31.653}, "sites": [["Sc", "3a", 0, 0, 0], ["Hf", "3a", 0, 0, 0.25], ["Nb", "3a", 0, 0, 0.4983], ["Nb", "3a", 0, 0, 0.7501], ["C", "3a", 0, 0, 0.1246], ["C", "3a", 0, 0, 0.3784], ["C", "3a", 0, 0, 0.6228], ["C", "3a", 0, 0, 0.8714]], "relaxed_in": "r²SCAN", "starting_structure": "a calculated one, made by putting other elements into a structure from the Materials Project or the Crystallography Open Database and relaxing it with the learned potential PET-OMat"}, "ground_state": {"method": "r²SCAN", "program": "dft", "energy_above_hull_meV_per_atom": 44, "magnetic_order": "none"}, "notes_on_the_results": {"notes": ["By Löwdin's projections, Nb1's d orbitals hold 3.85 electrons, and dxy + dx²−y² − (dxz + dyz)/2 − dz² is −0.03, with z along the axis of Vzz; Nb2's d orbitals hold 3.84 electrons, and dxy + dx²−y² − (dxz + dyz)/2 − dz² is −0.02, with z along the axis of Vzz. These counts move charge from anions to cations, so they compare only between sites with like neighbours, and to about 0.03 electron. A positive imbalance makes Vzz more positive, but uneven p orbitals, which aren't counted, often outweigh it.", "At Sc, Hf, C1, C2, C3 and C4, a coarser mesh of k-points may change the gradient by up to a quarter, or by 0.04 × 10²¹ V/m² where it is small."]}, "run_times": {"this_property": ["r²SCAN single point with electric field gradients (8 atoms, 5,292 k-points): 22 s on 16 vCPUs (AMD EPYC).", "r²SCAN single point with electric field gradients (8 atoms, 2,000 k-points): 36 s on 4 vCPUs (AMD EPYC).", "r²SCAN single point (8 atoms, 1,024 k-points): 32 s on 4 vCPUs (Intel Xeon).", "Together these used 10 vCPU-minutes."]}}